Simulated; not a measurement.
{"formula": "NaBa3RuO6", "space_group": "R-3c", "property": "Bader charges", "method": {"name": "r²SCAN, with Bader's analysis of the density", "program": "our DFT code", "known_error": "In our tests on over 100 crystals, our DFT code's and VASP's mean charges of an element differed by 0.01 e in the median, and by about 0.3 e at most, in perchlorates, where our DFT code's match a calculation with all the electrons."}, "notes": ["A Bader charge is not an oxidation state: in a salt it's usually smaller, and in an alloy it also counts how the atoms share the space.", "Our own script averages the atoms' charges, and gives any maximum of the density on a bond between two like atoms of a non-metal or metalloid to those atoms.", "The remaining notes are on the crystal's structure and ground state.", "r²SCAN can choose the wrong magnetic order, or give one to a crystal that really has none."], "caution": "The crystal's structure or ground state is in some doubt; see the notes after the results.", "values": {"mean_charges_e": {"Na": 0.86, "Ba": 1.55, "Ru": 2.02, "O": -1.25}, "mean_basin_volumes_Å3": {"Na": 8.4, "Ba": 23.6, "Ru": 9.8, "O": 14.5}}, "structure": {"cell": {"a": 10.145, "c": 11.867}, "sites": [["Na", "6a", 0, 0, 0.25], ["Ba", "18e", 0.3565, 0, 0.25], ["Ru", "6b", 0, 0, 0], ["O", "36f", 0.0173, 0.1664, 0.4017]], "relaxed_in": "r²SCAN", "starting_structure": "a measured one from the Crystallography Open Database"}, "ground_state": {"method": "r²SCAN", "program": "our DFT code", "energy_above_hull_meV_per_atom": 0, "magnetic_order": "antiferromagnetic"}, "notes_on_the_results": {"notes": ["The remaining notes are on the crystal's structure and ground state.", "Without a U, the gap in r²SCAN of a compound with moments on an open d shell can be several times too narrow.", "The ground state leaves out spin–orbit coupling, which is strong on Ru, and can change or remove the moments, and with them the order and any gap."]}, "run_times": {"this_property": ["Our DFT code, r²SCAN single point with Bader charges (22 atoms, 112 k-points, spin-polarised): 29 s on 16 vCPUs (AMD EPYC)."]}}